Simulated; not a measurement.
{"formula": "YGeS3", "space_group": "P2_1/c", "property": "refractive index and optical absorption", "method": {"name": "r²SCAN by independent particles, moved to HSE06's gap, without excitons, local fields, phonons or spin–orbit coupling", "program": "dft", "known_error": "In our tests on 54 crystals with direct gaps over 1.2 eV, it missed the refractive index measured below the gap by 3% on average, while Abbe numbers were about a quarter too high, and absorption near the edge was often only half the measured."}, "notes": ["The onsets share the error of HSE06's gap. In our tests on 150 semiconductors to which it gave 1 to 4 eV, HSE06 missed the measured gap by 0.3 eV on average, and was up to about 1 eV too narrow in ionic ones.", "The remaining notes are on the crystal's structure and ground state.", "The gap in r²SCAN is typically 20 to 30% too narrow, by our tests."], "values": {"refractive_index_at_long_wavelengths": 2.55, "electronic_permittivity": 6.49, "refractive_index_at_589_nm": 2.71, "refractive_index_at_589_nm_by_polarisation": {"at 21° from a": 2.69, "along b": 2.71, "at 12° from c": 2.72}, "birefringence_at_long_wavelengths": 0.028, "birefringence_at_589_nm": 0.026, "abbe_number": 12, "onset_of_direct_absorption_at_1_per_μm_eV": 3.02, "onset_above_band_gap_eV": 0.22, "onset_of_direct_absorption_at_10_per_μm_eV": 3.51, "direct_absorption_at_589_nm_per_μm": 0, "efficiency_of_an_ideal_solar_cell_0.5_μm_thick_by_direct_absorption_percent": 4.1}, "structure": {"cell": {"a": 6.556, "b": 7.114, "c": 11.423, "beta": 123.08}, "sites": [["Y", "4e", 0.2056, 0.1228, 0.2579], ["Ge", "4e", 0.1508, 0.6104, 0.0683], ["S", "4e", 0.0752, 0.1682, 0.9188], ["S", "4e", 0.277, 0.6977, 0.9326], ["S", "4e", 0.4275, 0.03, 0.7632]], "relaxed_in": "r²SCAN", "starting_structure": "a calculated one from the Alexandria database"}, "ground_state": {"method": "r²SCAN", "program": "dft", "energy_above_hull_meV_per_atom": 65, "magnetic_order": "none"}, "notes_on_the_results": {"notes": ["Every transition is moved up by 0.59 eV, which makes the least direct gap 2.94 eV, as in HSE06. The band gap in HSE06 is 2.80 eV, and without phonons nothing is absorbed between the two.", "The transition across r²SCAN's least direct gap, at Γ, is weak: its Kane energy 2|p|²/m is 0.75 eV, as a mean over polarisations. The first transition at that point whose mean Kane energy is 1 eV or more lies 1.21 eV higher.", "Some polarisation reaches 1 per μm at 2.95 eV, and at 3.17 eV all of them do, a spread of 0.22 eV. The first polarisation lies at 53° from a and the last at 25° from c, 85° apart.", "Up to 10 eV, the mean ε₂, smoothed by 0.1 eV, has a peak of 10 at 5.6 eV.", "Sunlight (AM1.5G) offers 3.1 mA/cm² above the band gap of 2.80 eV, of which a film 500 nm thick on a mirror, with no reflection at its front, absorbs 1.8 by direct transitions. With only the radiative loss of a perfect absorber with that gap, a film's efficiency would be 4.1%."]}, "run_times": {"this_property": ["HSE06 single point with band energies (20 atoms, 24 k-points, bands at 4 k-points): 31 s on 16 vCPUs (AMD EPYC).", "r²SCAN single point with independent-particle optics (20 atoms, 40 k-points, 190 bands, k·p interpolation between the k-points): 1.7 min on 4 vCPUs (AMD EPYC).", "r²SCAN single point with independent-particle optics (20 atoms, 40 k-points, 1 k-point for the optics, 54 empty bands): 33 s on 4 vCPUs (AMD EPYC).", "Together these used 17 vCPU-minutes."]}}